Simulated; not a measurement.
{"material": "amorphous SiO₂/largely crystalline HfO₂ with an oxide layer of 50% U and 50% Zr", "family": "dipole layers between amorphous silica and largely crystalline hafnia", "design": {"dopant": "U", "codopant": "Zr", "share": 50}, "added_cations_1e14_per_cm2": {"U": 3.63, "Zr": 3.63}, "method": "Learned potentials made this structure. NEP89 quenched the two films, and PET-MAD relaxed them, and then, with every mass set to 25 u, melted the middle of the stack at 5000 K, held it at 3200 K for 4.5 ps, cooled it to 1400 K in 9 ps and then to 100 K, and relaxed it. r²SCAN at 500 eV (PAW, Γ point, dipole correction) then relaxed it for up to 12 steps, towards 0.12 eV/Å. Atoms tagged 0 stayed where the potentials put them, and those tagged 2 moved as one body. The undoped stacks' and crystalline oxides' values were calculated beforehand in the DFT code, with the same PAW files. A threshold shift is the vacuum step of a blank, which is the same stack with a layer of HfO₂, less this stack's.", "check_against_measurements": "This method missed its check: for six elements, differences between mean shifts were 0.32 V off, where 0.25 was allowed and predicting no change gives 0.44. That supports a large change's direction, and not its size. The other quantities are unchecked. No measured shift was compared for U. No measured shift was compared for Zr.", "limits": "There is no silicon channel, gate metal or fixed charge, and the layer was put at the interface by hand. The potentials have no explicit long-range electrostatics. PET-MAD's energies favour large dipoles more than r²SCAN's do, so it probably exaggerates differences between layers. The slab's free faces can set its gap. The melt's height is fixed by an assumed volume for each oxide, which the added thickness mostly repeats.", "note": "This is one small glass. Its step scatters from glass to glass by 0.6 to 1.2 V, depending on the layer, so only the mean of many is a prediction. A state's shares are as the DFT code divides it among the atoms, and another division would give other shares.", "zero_of_the_shifts": "The blank only adds HfO₂ to HfO₂, which should shift nothing, yet its vacuum step lies 0.26 ± 0.05 V from that of the stack with no layer, for an unknown cause. So the zero of these shifts is unsure by about that much, and those from the blank were mostly more negative than the measured ones. This layer's mean shift is negative from the blank and positive from the stack with no layer, so the calculation doesn't show which way it moves a threshold.", "threshold_shift_of_all_cells_V": {"mean": -0.184, "standard_error": 0.067, "cells": 123, "mean_from_the_stack_with_no_layer": 0.084}, "r2SCAN": {"vacuum_step_hafnia_less_silica_eV": -1.637, "slab_gap_eV": 1.527, "highest_filled_state_shares": {"Si": 0.01, "O": 0.95, "Hf": 0.03, "U": 0.0, "Zr": 0.0}, "lowest_empty_state_shares": {"Si": 0.0, "O": 0.1, "Hf": 0.0, "U": 0.9, "Zr": 0.0}, "threshold_shift_V": -0.057, "largest_force_left_eV_per_angstrom": 0.32, "dopants": {"U": {"effective_coordination_number": 4.97, "oxygen_bond_angstrom": 2.045, "share_of_its_oxygens_on_Si": 0.32, "share_of_its_oxygens_on_Hf": 0.37}, "Zr": {"effective_coordination_number": 5.02, "oxygen_bond_angstrom": 2.07, "share_of_its_oxygens_on_Si": 0.3, "share_of_its_oxygens_on_Hf": 0.5}}, "Si_O_Si_bridges": 41, "oxygens_on_one_Si": 14, "O_O_bonds": 0}, "structure_from_the_learned_potentials": {"cell_angstrom": [10.5, 10.5, 30.0], "elements": "Si O O O O O Si O O O O O Si Si O Si O O O Si O O O Si O Si Si Si O O Si Si O Si Si Si O O O Si Si O Si O O Si O O O O O Si O Si O O O O Si O Si O Si O O O O O O O O O O O O O O O Hf Hf O O O O O Hf Hf Hf Hf O O O O O O O Hf O Hf Hf O Hf O Hf Hf O O O O O Hf O O O O O O Hf O O O Hf O O Hf Hf O Hf O O Hf O Hf Hf O Hf O O O O O O Hf Hf U Zr O O O O O O O O O O O Zr U O O Zr O O Zr U U O O O O O", "tags": "1101111100111111100001001000011101100010000010000010101010100010111001111112221212212121112122112122222122211121121221121211111222122122111222111111111111111111111111111111", "positions_angstrom": [[0.772, 2.033, 11.55], [4.1, 5.1, 15.469], [5.498, 1.942, 7.814], [6.918, 5.91, 11.33], [7.984, 7.47, 13.174], [3.706, 7.701, 10.048], [2.548, 6.747, 9.477], [3.642, 4.664, 12.821], [8.62, 5.064, 6.714], [3.021, 6.167, 8.02], [5.807, 3.524, 14.048], [8.328, 3.836, 10.791], [4.91, 8.607, 10.606], [0.428, 1.903, 14.531], [7.077, 1.459, 11.982], [5.473, 9.333, 16.439], [0.214, 0.401, 15.171], [2.45, 4.68, 5.811], [6.457, 4.384, 8.043], [3.416, 8.642, 6.275], [3.221, 0.674, 7.454], [8.383, 5.926, 9.129], [1.993, 8.897, 7.071], [6.089, 3.212, 6.991], [1.518, 5.632, 16.955], [8.752, 9.887, 7.336], [2.376, 6.126, 6.505], [6.188, 8.374, 7.826], [5.011, 3.895, 5.988], [3.828, 1.754, 9.944], [2.24, 4.844, 12.014], [3.336, 1.409, 14.128], [9.232, 0.253, 6.036], [8.317, 5.443, 10.646], [4.774, 4.813, 14.027], [0.744, 7.982, 7.597], [3.233, 3.182, 7.806], [9.786, 8.64, 7.508], [1.154, 7.553, 9.134], [7.53, 5.58, 7.83], [8.826, 3.444, 6.615], [0.48, 1.343, 7.654], [0.002, 1.269, 6.094], [3.533, 9.895, 5.244], [2.383, 5.597, 10.584], [3.462, 3.5, 6.207], [7.404, 2.807, 6.144], [4.726, 8.61, 7.208], [8.807, 0.345, 8.655], [3.287, 2.171, 5.3], [7.189, 3.839, 16.872], [3.953, 1.818, 8.355], [1.882, 0.839, 11.489], [2.821, 0.724, 5.847], [1.566, 3.428, 11.581], [9.991, 2.781, 5.687], [6.175, 10.373, 15.365], [9.069, 2.975, 8.157], [6.562, 6.922, 12.568], [6.768, 6.92, 7.408], [9.789, 1.638, 8.714], [0.836, 6.633, 6.667], [3.513, 0.906, 11.303], [7.237, 9.408, 7.162], [5.633, 8.082, 11.944], [10.325, 1.852, 10.237], [10.362, 2.938, 15.683], [3.229, 7.18, 5.594], [1.272, 0.677, 5.333], [9.594, 6.191, 11.304], [0.696, 7.216, 19.071], [6.04, 8.662, 9.42], [1.192, 5.678, 12.936], [9.693, 4.871, 17.691], [8.845, 1.771, 21.113], [10.032, 5.331, 24.706], [1.975, 5.337, 24.746], [7.543, 3.589, 22.938], [3.58, 1.365, 17.496], [0.827, 0.082, 24.326], [9.178, 5.41, 21.056], [10.069, 3.581, 22.749], [1.976, 8.831, 24.746], [7.87, 3.679, 19.503], [4.776, 5.343, 24.687], [10.349, 0.319, 20.609], [3.407, 8.836, 23.211], [9.786, 3.488, 20.517], [1.01, 3.671, 17.7], [8.48, 7.241, 19.164], [4.778, 1.842, 24.689], [8.826, 0.17, 19.103], [10.069, 7.083, 22.75], [4.818, 7.088, 22.729], [0.955, 2.057, 20.848], [8.126, 1.281, 16.932], [8.66, 5.339, 23.234], [5.643, 1.89, 17.686], [8.659, 1.839, 23.233], [0.827, 7.084, 24.328], [7.545, 7.091, 22.938], [6.068, 0.091, 24.321], [4.776, 8.84, 24.685], [2.127, 8.87, 19.226], [0.828, 3.583, 24.328], [2.289, 0.083, 22.928], [4.816, 3.586, 22.733], [0.823, 8.957, 20.843], [5.916, 5.961, 19.312], [3.44, 5.274, 21.037], [6.069, 3.59, 24.32], [0.802, 10.388, 18.785], [0.961, 4.345, 19.683], [7.216, 5.341, 24.75], [3.733, 1.813, 21.113], [2.291, 3.586, 22.931], [10.032, 8.839, 24.705], [7.451, 9.107, 19.372], [0.675, 8.506, 12.844], [1.978, 1.832, 24.745], [6.435, 0.541, 19.911], [6.069, 7.091, 24.318], [4.069, 10.057, 16.816], [2.644, 7.44, 14.71], [4.557, 6.941, 20.363], [7.627, 5.48, 18.561], [6.519, 9.221, 17.686], [3.408, 1.836, 23.214], [7.219, 1.842, 24.756], [7.541, 0.092, 22.939], [2.625, 3.418, 20.496], [7.216, 8.842, 24.751], [3.407, 5.338, 23.213], [4.686, 10.479, 20.651], [2.288, 7.086, 22.926], [8.659, 8.842, 23.232], [8.774, 8.917, 21.103], [10.002, 2.409, 18.539], [5.732, 6.087, 13.657], [4.816, 0.089, 22.732], [10.036, 1.833, 24.702], [10.067, 0.079, 22.746], [9.955, 7.32, 20.666], [7.497, 1.819, 18.764], [10.447, 7.156, 17.084], [3.411, 6.781, 16.378], [1.698, 8.388, 16.933], [4.224, 10.002, 11.026], [2.923, 10.363, 14.183], [3.384, 0.098, 19.141], [8.009, 2.391, 14.611], [9.615, 8.89, 17.276], [1.967, 2.294, 14.204], [8.453, 4.621, 13.341], [4.062, 1.62, 12.666], [4.19, 1.866, 15.444], [5.862, 8.603, 20.465], [1.555, 9.034, 14.648], [7.72, 2.994, 12.636], [1.618, 1.736, 17.064], [8.013, 6.264, 16.649], [6.348, 1.801, 15.708], [10.283, 7.88, 15.054], [10.296, 1.99, 12.934], [10.144, 0.674, 17.298], [8.617, 4.474, 15.743], [10.028, 6.895, 13.17], [5.075, 7.817, 16.067], [3.502, 7.368, 18.707], [3.436, 8.77, 21.005], [10.044, 5.485, 15.054], [2.992, 3.204, 18.561]]}, "structure_after_r2SCAN": {"cell_angstrom": [10.5, 10.5, 30.0], "elements": "Si O O O O O Si O O O O O Si Si O Si O O O Si O O O Si O Si Si Si O O Si Si O Si Si Si O O O Si Si O Si O O Si O O O O O Si O Si O O O O Si O Si O Si O O O O O O O O O O O O O O O Hf Hf O O O O O Hf Hf Hf Hf O O O O O O O Hf O Hf Hf O Hf O Hf Hf O O O O O Hf O O O O O O Hf O O O Hf O O Hf Hf O Hf O O Hf O Hf Hf O Hf O O O O O O Hf Hf U Zr O O O O O O O O O O O Zr U O O Zr O O Zr U U O O O O O", "tags": "1101111100111111100001001000011101100010000010000010101010100010111001111112221212212121112122112122222122211121121221121211111222122122111222111111111111111111111111111111", "positions_angstrom": [[0.77, 1.79, 11.519], [4.133, 4.528, 15.135], [5.498, 1.942, 7.814], [6.816, 5.928, 11.239], [7.946, 7.225, 13.211], [3.736, 7.409, 10.19], [2.489, 6.672, 9.481], [3.569, 4.645, 12.492], [8.62, 5.064, 6.714], [3.021, 6.167, 8.02], [5.759, 3.443, 13.232], [8.004, 3.682, 10.698], [4.897, 8.46, 10.584], [0.579, 1.343, 14.482], [7.007, 1.145, 11.811], [5.638, 8.454, 16.355], [0.376, -0.202, 15.031], [2.45, 4.68, 5.811], [6.457, 4.384, 8.043], [3.416, 8.642, 6.275], [3.221, 0.674, 7.454], [8.377, 5.873, 9.147], [1.993, 8.897, 7.071], [6.089, 3.212, 6.991], [1.654, 4.866, 16.831], [8.752, 9.887, 7.336], [2.376, 6.126, 6.505], [6.188, 8.374, 7.826], [5.011, 3.895, 5.988], [3.836, 1.735, 9.942], [2.1, 4.666, 11.867], [3.486, 0.92, 14.043], [9.232, 0.253, 6.036], [8.143, 5.28, 10.602], [4.731, 4.636, 13.635], [0.744, 7.982, 7.597], [3.233, 3.182, 7.806], [9.786, 8.64, 7.508], [1.168, 7.581, 9.136], [7.53, 5.58, 7.83], [8.826, 3.444, 6.615], [0.48, 1.343, 7.654], [0.002, 1.269, 6.094], [3.533, 9.895, 5.244], [2.051, 5.48, 10.477], [3.462, 3.5, 6.207], [7.404, 2.807, 6.144], [4.726, 8.61, 7.208], [8.807, 0.345, 8.655], [3.287, 2.171, 5.3], [7.514, 2.788, 17.146], [3.953, 1.818, 8.355], [1.874, 0.621, 11.331], [2.821, 0.724, 5.847], [1.554, 3.182, 11.55], [9.991, 2.781, 5.687], [6.415, 9.318, 15.184], [9.069, 2.975, 8.157], [6.493, 6.857, 12.532], [6.768, 6.92, 7.408], [9.789, 1.638, 8.714], [0.836, 6.633, 6.667], [3.498, 0.747, 11.18], [7.237, 9.408, 7.162], [5.648, 8.11, 11.97], [10.244, 1.79, 10.269], [10.419, 2.341, 15.623], [3.229, 7.18, 5.594], [1.272, 0.677, 5.333], [9.48, 5.81, 11.379], [0.898, 6.379, 19.02], [6.035, 8.538, 9.425], [1.062, 5.266, 12.978], [9.831, 4.18, 17.69], [9.014, 0.911, 21.025], [10.125, 4.505, 24.608], [2.068, 4.51, 24.647], [7.636, 2.762, 22.839], [3.76, 0.549, 17.368], [0.92, -0.745, 24.228], [9.242, 4.622, 20.834], [10.163, 2.754, 22.65], [2.069, 8.004, 24.647], [8.024, 2.784, 19.609], [4.87, 4.516, 24.589], [10.503, -0.509, 20.55], [3.501, 8.009, 23.113], [9.946, 2.638, 20.473], [1.141, 2.892, 17.626], [8.704, 6.517, 19.035], [4.871, 1.016, 24.591], [9.018, -0.646, 19.004], [10.162, 6.256, 22.651], [4.911, 6.261, 22.63], [1.102, 1.232, 20.746], [8.348, 0.323, 16.792], [8.753, 4.512, 23.135], [5.82, 0.944, 17.613], [8.753, 1.012, 23.135], [0.921, 6.257, 24.23], [7.638, 6.264, 22.84], [6.161, -0.736, 24.222], [4.87, 8.014, 24.587], [2.315, 8.059, 19.177], [0.922, 2.756, 24.23], [2.382, -0.744, 22.829], [4.91, 2.76, 22.634], [0.97, 8.135, 20.782], [6.139, 5.117, 19.487], [3.549, 4.462, 20.945], [6.163, 2.763, 24.222], [1.011, 9.605, 18.738], [1.103, 3.506, 19.593], [7.31, 4.514, 24.652], [3.845, 0.977, 21.0], [2.385, 2.76, 22.832], [10.126, 8.012, 24.607], [7.594, 8.328, 19.316], [0.689, 7.946, 12.699], [2.072, 1.006, 24.647], [6.639, -0.232, 19.856], [6.163, 6.264, 24.219], [4.245, 9.285, 16.565], [2.808, 6.965, 14.667], [4.698, 6.138, 20.336], [7.863, 4.642, 18.796], [6.639, 8.484, 17.638], [3.502, 1.009, 23.115], [7.313, 1.016, 24.657], [7.634, -0.734, 22.841], [2.796, 2.6, 20.388], [7.31, 8.015, 24.653], [3.501, 4.511, 23.115], [4.869, 9.687, 20.554], [2.382, 6.259, 22.828], [8.752, 8.015, 23.133], [8.907, 8.11, 21.02], [10.103, 1.618, 18.41], [5.584, 6.02, 13.538], [4.909, -0.738, 22.634], [10.13, 1.006, 24.603], [10.161, -0.748, 22.648], [10.113, 6.542, 20.576], [7.71, 1.022, 18.666], [10.682, 6.401, 17.04], [3.52, 6.085, 16.279], [1.89, 7.596, 16.982], [4.144, 9.853, 10.783], [3.036, 9.88, 13.944], [3.634, -0.75, 18.969], [7.741, 1.933, 14.573], [9.835, 8.112, 17.22], [2.122, 1.794, 14.282], [8.409, 4.211, 13.387], [4.084, 1.318, 12.58], [4.492, 1.188, 15.304], [6.001, 7.824, 20.391], [1.685, 8.506, 14.345], [7.6, 2.673, 12.516], [1.756, 0.961, 16.963], [7.763, 5.289, 16.768], [6.624, 0.681, 15.72], [10.467, 7.366, 14.979], [10.416, 1.576, 12.945], [10.363, -0.152, 17.237], [8.608, 3.742, 15.825], [9.898, 6.431, 13.238], [5.283, 6.915, 16.126], [3.686, 6.548, 18.652], [3.575, 7.987, 20.923], [9.912, 5.039, 15.167], [3.153, 2.397, 18.447]]}, "run_times": ["melt and quench of 2 cells with the learned potential PET-MAD, 64 runs (172 atoms): 4,223 to 6,069 s each on 4 vCPUs (AMD EPYC).", "r²SCAN relaxation, 127 runs (172 atoms): 439 to 5,403 s each on 16 vCPUs (AMD EPYC, Intel Xeon).", "HSE06 single point, 4 runs (172 atoms): 706 to 1,193 s each on 16 vCPUs (AMD EPYC, Intel Xeon)."]}